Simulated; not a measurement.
{"formula": "Fe2Pd2Au", "space_group": "C2/m", "property": "orbital make-up of the electronic states", "method": {"name": "r²SCAN, with Löwdin's projections of the states", "program": "our DFT code", "known_error": "In our tests on 61 crystals, our DFT code and VASP agreed within 0.05 eV on a centre and 1 point on a share nine times in ten, but another choice of orbitals often changes a share by 10 to 60% of itself, and typically moves a centre by 0.1 eV, or by 0.3 for an early metal's d and 0.7 for a metal's p."}, "notes": ["Our DFT code projects the states on free atoms' orbitals, made orthogonal by Löwdin's method, and our own script averages over energy, so counts and shares are approximate.", "A shell's centre is the mean energy of the middle 80% of its filled states, over all its element's atoms, and its marks are the means around their 10% and 90% points. Its count includes its share of the bonds, so a formally empty shell has one too.", "Energies are from the Fermi level, and states are counted down to −12 eV. A shell may have gaps between its marks, so its centre is a mean and needn't be a level. Weight in a distant band can pull a mark far out, and the centre too.", "Densities of states are of both spins, and are converged to about 5%, except beside narrow peaks and in dips. Those at the Fermi level are averaged over about 0.1 eV, so beside a steep edge they take in its tail.", "The rest of the states lies in shells that aren't named, such as most elements' outer s, or in no orbital, as between the atoms. Most metals' empty p shells aren't projected on, so their neighbours' counts and shares take in part of that weight.", "These states are calculated without spin–orbit coupling, which would split Au 5d.", "The remaining notes are on the crystal's structure and ground state.", "r²SCAN puts the magnetic metals Cr, Fe and Co too low in energy beside many of their compounds, so one that has been made can seem unstable, most of all where that element is among its competing phases.", "r²SCAN can give a metal moments that are too large, or that the real one lacks, and can choose the wrong order."], "structure": {"cell": {"a": 8.241, "b": 4.052, "c": 5.682, "beta": 129.81}, "sites": [["Fe", "4i", 0.4177, 0, 0.2279], ["Pd", "4i", 0.2073, 0, 0.6304], ["Au", "2a", 0, 0, 0]], "relaxed_in": "r²SCAN", "starting_structure": "a calculated one from the Alexandria database"}, "values": {"filled_shells": {"Fe 3d": {"electrons_per_atom": 6.5, "centre_eV": -3.48, "lower_mark_eV": -5.5, "upper_mark_eV": -1.0}, "Pd 4d": {"electrons_per_atom": 9.4, "centre_eV": -3.23, "lower_mark_eV": -5.6, "upper_mark_eV": -1.6}, "Au 5d": {"electrons_per_atom": 9.7, "centre_eV": -5.02, "lower_mark_eV": -6.2, "upper_mark_eV": -2.5}}, "states_at_the_fermi_level_per_eV_per_atom": 0.5, "mean_states_per_eV_per_atom_in_ranges_from_the_fermi_level": {"−1.5 to 0 eV": 0.62, "−0.3 to 0 eV": 0.45, "0 to 0.3 eV": 0.56, "0 to 1.5 eV": 0.89}, "shares_at_the_fermi_level_percent": {"Fe 3d": 53, "Pd 4d": 16, "Au 5d": 4, "the rest": 27}, "states_at_the_fermi_level_per_eV_per_atom_of_its_element": {"Fe 3d": 0.66, "Pd 4d": 0.2, "Au 5d": 0.1}}, "ground_state": {"method": "r²SCAN", "program": "our DFT code", "energy_above_hull_meV_per_atom": 43, "magnetic_order": "ferromagnetic"}, "notes_on_the_results": {"notes": ["Within 1.5 eV of the Fermi level the density of states, per eV and atom and averaged over about 0.1 eV, is highest (1.49) at +1.10 eV. It stays above half of that from +0.53 to +1.33 eV. Within 1.5 eV of the Fermi level it is lowest (0.43) at −0.15 eV."]}, "run_times": {"this_property": ["Our DFT code, r²SCAN single point with density of states (5 atoms, 10×10×10 k-mesh, 19×19×19 k-mesh for the density of states, spin-polarised): 73 s on 16 vCPUs (AMD EPYC)."]}}